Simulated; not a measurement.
{"formula": "Cs2Hg3Br8", "space_group": "Cm", "property": "relaxed structure and formation energy", "method": {"name": "r²SCAN+rVV10", "program": "dft"}, "notes": ["A learned potential took the relaxation's first steps, and DFT finished it. No distortion of lower symmetry was looked for, except any that an order of spins or orbitals brings, so the crystal may be unstable against one.", "The values with spin–orbit coupling rest on a further run, with no atom moved. All the others leave it out.", "The hull is built from a list of measured and predicted phases of these elements, in the same method. Most of those were relaxed by a learned potential and then loosely by DFT, which in a few left the potential's cell as it was.", "A label such as Hg1 counts that element's sites, in the structure's order.", "The formation energy is relative to bcc Cs, solid Hg and solid Br₂.", "Our list of phases has no other structure of this formula, so none was compared.", "The gap of a halide in r²SCAN+rVV10 is typically 25 to 35% too narrow, by our tests.", "With spin–orbit coupling a gap in r²SCAN+rVV10 is usually too narrow, so it needn't be nearer the real one than the gap without."], "caution": "Some of these results are doubtful; see the notes after them.", "structure": {"cell": {"a": 6.766, "b": 20.751, "c": 7.149, "beta": 108.52}, "sites": [["Cs", "4b", 0, 0.1301, 0], ["Hg", "2a", 0.2024, 0, 0.5562], ["Hg", "4b", 0.386, 0.1921, 0.6294], ["Br", "2a", 0.3436, 0, 0.9251], ["Br", "2a", 0.8725, 0, 0.2711], ["Br", "4b", 0.4663, 0.0925, 0.4478], ["Br", "4b", 0.4555, 0.3084, 0.492], ["Br", "4b", 0.5036, 0.1955, 1.0069]], "relaxed_in": "r²SCAN+rVV10", "before_relaxation": {"source": "a guess, made by putting other elements into another crystal's structure, and relaxing or resizing it with learned potentials", "space_group": "Cm", "cell": {"a": 6.953, "b": 21.139, "c": 7.506, "beta": 108.4}, "sites": [["Cs", "4b", 0, 0.1396, 0], ["Hg", "2a", 0.1148, 0, 0.4968], ["Hg", "4b", 0.3616, 0.188, 0.6091], ["Br", "2a", 0.2354, 0, 0.8463], ["Br", "2a", 0.8308, 0, 0.1958], ["Br", "4b", 0.408, 0.0908, 0.4187], ["Br", "4b", 0.4364, 0.305, 0.4945], ["Br", "4b", 0.4924, 0.19, 0.9716]]}}, "values": {"formation_energy_eV_per_atom": -1.009, "energy_above_hull_meV_per_atom": 30, "cohesive_energy_eV_per_atom": 2.21, "band_gap_eV": 2.36, "gap_is_direct": true, "least_direct_gap_eV": 2.36, "density_g_per_cm3": 5.26, "volume_Å3_per_atom": 36.61, "magnetic_order": "none", "formation_energy_with_spin_orbit_eV_per_atom": -1.009, "band_gap_with_spin_orbit_eV": 2.24, "least_direct_gap_with_spin_orbit_eV": 2.24, "dimensions_of_bonding": 3, "is_polar": true, "nearest_neighbours_Å": {"Hg–Br": 2.5, "Cs–Br": 3.58}, "neighbours": {"Cs": "9 Br (8 at 3.58 to 3.84 and 1 at 4.49 Å) and 3 Hg (1 at 4.35, 1 at 4.46 and 1 at 4.47 Å) [1 more Br at 5.08 Å]", "Hg1": "4 Br (2 at 2.50 and 2 at 2.89 Å, the nearest two 143° apart) [HgBr₄, with angles of 83, 103, 104 and 143°]", "Hg2": "4 Br at 2.56 to 2.76 Å [HgBr₄ tetrahedron, angles 99 to 120°]", "Br1 and Br2": "1 Hg at 2.50 Å and 2 Cs at 3.58 to 3.71 Å", "Br3": "2 Hg at 2.59 and 2.89 Å (99° apart) and 2 Cs at 3.79 and 4.49 Å", "Br4": "2 Hg at 2.70 and 2.76 Å (99° apart) and 2 Cs at 3.77 and 3.84 Å", "Br5": "1 Hg at 2.56 Å and 3 Cs (1 at 3.62, 1 at 3.64 and 1 at 3.65 Å)"}, "lowest_mixture_of_other_formulas": [{"formula": "CsHg2Br5", "space_group": "P2_1/m", "share_of_atoms": 0.615, "formation_energy_eV_per_atom": -0.947, "structure_is_from": "the Materials Project"}, {"formula": "CsHgBr3", "space_group": "C2/c", "share_of_atoms": 0.385, "formation_energy_eV_per_atom": -1.186, "structure_is_from": "the Materials Project"}], "energy_above_that_mixture_meV_per_atom": 30}, "notes_on_the_results": {"notes": ["The crystal's relaxation moved far from the starting structure.", "Through its 4 Br, Hg1 shares corners with 2 Hg (Hg–Br–Hg 99°). Through its 4 Br, Hg2 shares corners with 3 Hg (Hg–Br–Hg 99°). That count leaves out Cs.", "No moments survive from a start with parallel spins.", "The band gap is direct, at Γ."], "on_the_method": {"known_error": "On compounds with a large volume per atom in our tests, it missed measured formation enthalpies by 0.06 eV per atom and volumes by 1.7% on average. Its competing phases and elements may have used any of our builds. Put on one zero, their energies agreed within 0.13 meV per atom in nine of ten, but about one magnetic run in fifty ended in another state."}}, "run_times": {"relaxation_and_ground_state": ["The learned potential PET-MAD, first guess at the structure, which DFT may not use (13 atoms): 10 s on 4 vCPUs (AMD EPYC).", "r²SCAN+rVV10 single point, 2 runs (13 atoms): 20 s (15 k-points) and 34 s (20 k-points, spin-polarised) on 4 vCPUs (Intel Xeon).", "r²SCAN+rVV10 relaxation, 2 runs (13 atoms): 17 s (108 k-points, 2 steps) and 34 s (20 k-points, 9 steps) on 16 vCPUs (Intel Xeon).", "r²SCAN+rVV10 single point with band energies (13 atoms, 24 k-points, bands at 80 k-points): 18 s on 16 vCPUs (Intel Xeon).", "r²SCAN+rVV10 single point with band energies (13 atoms, 24 k-points, bands at 5 k-points): 24 s on 4 vCPUs (Intel Xeon).", "r²SCAN+rVV10+SOC single point with band energies, 2 runs (13 atoms, 15 k-points): 21 s (bands at 10 k-points) and 27 s (with a search for the band edges over many further k-points) on 16 vCPUs (Intel Xeon).", "Together these used 37 vCPU-minutes."]}}